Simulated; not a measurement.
{"formula": "Nb2FePd9", "space_group": "P4/mmm", "property": "altermagnetism and spin splitting", "method": {"name": "r²SCAN", "program": "dft", "known_error": "Its classing of a given order agreed with a second analysis for all 137 antiferromagnets in our tests, so it is as sure as the calculated order and structure."}, "notes": ["In the calculated order, spins are opposed in half of the Fe–Fe pairs at 3.92 Å and in all at 5.54 Å. The real crystal's pattern can be another.", "The remaining notes are on the crystal's structure and ground state.", "r²SCAN puts the magnetic metals Cr, Fe and Co too low in energy beside many of their compounds, so one that has been made can seem unstable, most of all where that element is among its competing phases.", "r²SCAN can give a metal moments that are too large, or that the real one lacks, and can choose the wrong order."], "caution": "The crystal's structure or ground state is in some doubt; see the notes after the results.", "structure": {"cell": {"a": 3.92, "c": 11.749}, "sites": [["Nb", "2g", 0, 0, 0.3249], ["Fe", "1a", 0, 0, 0], ["Pd", "1c", 0.5, 0.5, 0], ["Pd", "2e", 0, 0.5, 0.5], ["Pd", "2h", 0.5, 0.5, 0.3354], ["Pd", "4i", 0, 0.5, 0.1676]], "relaxed_in": "r²SCAN", "starting_structure": "a calculated one from the Alexandria database"}, "values": {"is_altermagnet": false, "largest_spin_moment_within_a_sphere_μB": 3.47}, "ground_state": {"method": "r²SCAN", "program": "dft", "energy_above_hull_meV_per_atom": 27, "magnetic_order": "antiferromagnetic"}, "notes_on_the_results": {"notes": ["It isn't an altermagnet, since a translation takes one spin's atoms to the other's, which makes the two spins' bands the same at every k-point. None of the orders that were searched is one.", "The remaining notes are on the crystal's structure and ground state.", "In its magnetic order, a distortion strains the crystal by up to 0.4%, which is averaged out in the structure that is given."]}}